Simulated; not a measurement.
{"formula": "Ca3UO6", "space_group": "P2_1/c", "property": "orbital make-up of the electronic states", "method": {"name": "r²SCAN, with Löwdin's projections of the states", "program": "our DFT code", "known_error": "In our tests on 61 crystals, our DFT code and VASP agreed within 0.05 eV on a centre and 1 point on a share nine times in ten, but another choice of orbitals often changes a share by 10 to 60% of itself, and typically moves a centre by 0.1 eV, or by 0.3 for an early metal's d and 0.7 for a metal's p."}, "notes": ["Our DFT code projects the states on free atoms' orbitals, made orthogonal by Löwdin's method, and our own script averages over energy, so counts and shares are approximate.", "A shell's centre is the mean energy of the middle 80% of its filled states, over all its element's atoms, and its marks are the means around their 10% and 90% points. Its count includes its share of the bonds, so a formally empty shell has one too.", "What a shell has below the lowest energy that is counted, as in the 2s bands of N, O and F, is left out, so its count can be short.", "Energies are from the valence-band top, and states are counted down to −12 eV. A shell may have gaps between its marks, so its centre is a mean and needn't be a level. Weight in a distant band can pull a mark far out, and the centre too.", "In reality the 5f states of U are much changed by spin–orbit coupling and by correlation, which are left out, so their figures are only a rough guide.", "The shares of the highest filled and the lowest empty state are means over any states that are degenerate with them. Those within 0.3 eV can differ, since a flatter band nearby can outweigh that state.", "The rest of the states lies in shells that aren't named, such as most elements' outer s, or in no orbital, as between the atoms. Most metals' empty p shells aren't projected on, so their neighbours' counts and shares take in part of that weight.", "The empty d shell of Ca is projected on for the shares, and not for the counts.", "The d shells of Ca and U are wide enough to take in part of the neighbours' states, so their weight in the filled states can be too high.", "The remaining notes are on the crystal's structure and ground state.", "A real form can lie above another if it is made at high pressure or temperature. DFT can also misrank two forms, as r²SCAN puts rutile above anatase, and hcp Co above bcc.", "Where empty 5f levels set the gap, that in r²SCAN can be far narrower than a hybrid functional's, and we haven't tested it against measurement.", "With spin–orbit coupling a gap in r²SCAN is usually too narrow, so it needn't be nearer the real one than the gap without."], "caution": "The crystal's structure or ground state is in some doubt; see the notes after the results.", "structure": {"cell": {"a": 5.713, "b": 5.953, "c": 10.013, "beta": 123.96}, "sites": [["Ca", "2a", 0, 0, 0], ["Ca", "4e", 0.2238, 0.0541, 0.7409], ["U", "2d", 0.5, 0, 0.5], ["O", "4e", 0.1484, 0.1789, 0.4442], ["O", "4e", 0.2392, 0.7147, 0.4169], ["O", "4e", 0.3983, 0.0706, 0.2678]], "relaxed_in": "r²SCAN", "starting_structure": "a calculated one from the Materials Project"}, "values": {"filled_shells": {"U 6d": {"electrons_per_atom": 1.8, "centre_eV": -3.01, "lower_mark_eV": -3.5, "upper_mark_eV": -2.2}, "U 5f": {"electrons_per_atom": 2.5, "centre_eV": -1.66, "lower_mark_eV": -2.5, "upper_mark_eV": -0.5}, "O 2p": {"electrons_per_atom": 4.9, "centre_eV": -1.75, "lower_mark_eV": -3.2, "upper_mark_eV": -0.4}}, "shares_within_0.3_eV_of_the_valence_band_top_percent": {"O 2p": 82, "U 5f": 7, "Ca 3d": 3, "the rest": 8}, "shares_within_0.3_eV_of_the_conduction_band_bottom_percent": {"U 5f": 99, "Ca 3d": 1}, "shares_of_the_highest_filled_state_percent": {"O 2p": 83, "U 5f": 9, "the rest": 8}, "shares_of_the_lowest_empty_state_percent": {"U 5f": 98, "Ca 3d": 1}}, "ground_state": {"method": "r²SCAN", "program": "our DFT code", "energy_above_hull_meV_per_atom": 25, "magnetic_order": "none"}, "notes_on_the_results": {"notes": ["The remaining notes are on the crystal's structure and ground state.", "The crystal's relaxation began in space group P2_1 with 20 atoms in the primitive cell, and ended within 0.03 Å of the higher symmetry of space group P2_1/c.", "The crystal lies 25 meV per atom above another structure of this formula, one from the Materials Project in space group R-3."]}, "run_times": {"this_property": ["Our DFT code, r²SCAN single point with density of states, 2 runs (20 atoms, 75 k-points, 700-point k-mesh for the density of states): 41 s each on 16 vCPUs (AMD EPYC).", "Of these, the runs added for the analysis of the shells (methods run: r²SCAN) used 11 vCPU-minutes.", "Of these, the runs added for the analysis of the band edges (methods run: r²SCAN) used 11 vCPU-minutes.", "A calculation may also rest on runs that weren't added for it."]}}